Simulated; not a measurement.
{"property": "XPS core-level shifts at a defect", "host": "4H-SiC", "formula": "SiC", "space_group": "P6_3mc", "defect": "As on a site of Si next to a vacancy of C", "symbol": "As_Si–v_C(-1)", "charge": -1, "series": ["Core-level shifts of As in 4H-SiC", "Core-level shifts of the host's atoms around a guest on a site of Si next to a vacancy of C in 4H-SiC"], "method": "Every value is calculated by DFT, and not measured, in the plane-wave PAW program VASP 6.6.1. The cell has 160 sites, on a lattice from r²SCAN in our DFT code, with one mean-value k-point, a cutoff of 410 eV and the PAW files As_GW, C and Si_GW. The start is the lowest state of this charge in an earlier search of many sites, shapes and spins, in r²SCAN and HSE06. Its relaxation is in the meta-GGA r²SCAN, as a closed shell. That state's bonds, charges and core levels are used to choose at most three atoms, within 5.5 Å of the defect. On that structure, r²SCAN, the screened hybrid HSE06 and the GGA PBEsol give each one's binding energy as the difference of two total energies (ΔSCF), without and with a whole core hole. Its electron leaves the cell, the valence electrons relax, and the atoms and the other core electrons are held. The hole has no spin, and there is no spin–orbit coupling. Such an energy holds a constant of the PAW file, so only its shift is given, from a reference in the same supercell. Our own code aligns each cell with the perfect one by its far atoms' core levels, and takes out the potential of a charged defect's images, as Kumagai and Oba's point charges (Phys. Rev. B 89, 195205) in the crystal's calculated static permittivity. Bader charges are from critic2, with the smooth valence density summed in the whole density's basins, so they can differ from all-electron ones. The warm-ups start from neutral atoms' density, which in a charged cell draws a harmless warning from VASP's mixer (BRMIX).", "definitions": "A positive shift is to a higher binding energy. It's that between two peaks of one sample, with one Fermi level, in the limit of few defects. A defect that moves the Fermi level also moves all the peaks together, which isn't counted. A charged defect's own potential is counted, with no screening by free carriers or by a nearby defect of the other sign. The initial-state part is from the Kohn–Sham core level in the ground state, and the screening part is the rest, which is negative where the electrons screen the hole better than at the reference. The final state is the one that an SCF with a closed shell reached, and there are no satellites, widths or intensities. Few atoms lie beside a dilute defect, so a shift doesn't show that its peak could be seen. A small v is a vacancy.", "lab_check": "This method missed its lab check, whose mark was a mean miss of 25%. On 36 shifts of a host's atom with one or two known bonds changed, r²SCAN's mean miss was 0.63 eV, or 56% of the measured shifts' mean size (59% in HSE06 and 52% in PBEsol). Of the 34 that were measured at 0.3 eV or more, it gave 33 the right sign and 1 almost no shift, but it gave the smaller shift of Si–H in silicon the wrong sign. All are lines of O, C, Si, Ge or As, so no metal's line was checked, and none was measured at a lone defect in a bulk crystal. They are of the same bond at a surface, at an interface or in a film, where its strain, screening and charge differ. Our shift was too large in 13 of the 14 where our defect was charged (mostly O–H), and too small in 15 of the 22 where it was neutral. On 6 shifts between two forms of a guest, mostly in heavily doped or implanted samples, r²SCAN's mean miss was 2.55 eV (89%), with every sign right. Most of that miss is from two shifts in SiO₂ between forms of opposite charge, which it made about 2.5 times too large.", "known_error": "In our tests in r²SCAN, a cell about twice as large moved 35 shifts at 16 charged defects by a mean 0.02 eV (1.5% of their mean size) and at most 0.08, and 12 shifts at 6 neutral ones by a mean 0.04 eV (6%) and at most 0.15, at a deep defect in silicon. A cutoff of 600 eV with harder PAW files for the light elements moved 20 shifts by a mean 0.01 eV (0.7%). Like atoms' core levels in the perfect cells differ by up to 0.04 eV, and mostly by under 0.01, so a shift of under 0.1 eV means little. Searching 61 defects again, with three times the random moves, found a lower state at 7 of their 183 stable charges (4%).", "notes": ["Any electrons in the empty site are counted in its neighbours' Bader charges, and can be shared out unevenly among like atoms, so only their sum is reliable.", "This PAW file for As freezes the shallow 3d shell that holds the hole, which can put its shifts off, above all beside O or F. ", "In our tests on a few gas molecules, the frozen core of this PAW file for Si made Si 2p shifts about 10% larger than all-electron ΔSCF's in PySCF with bonds to F or Cl, and about 20% with bonds to O."], "lines": [{"line": "As 3d", "atom": "As1", "which": "the defect's own As", "neighbours_in_r²SCAN": "3 C at 1.99 to 2.00 Å", "Bader_charge_in_r²SCAN_e": 0.69, "against": "the line of As_Si(+1) in the same crystal", "shift_eV": {"r²SCAN": -2.2, "HSE06": -2.18, "PBEsol": -2.06}, "agreement_between_methods": "The three methods agree on the sign. They span 0.14 eV, or 7% of their mean size.", "parts_in_r²SCAN_eV": {"initial_state": -2.11, "screening": -0.09}, "alignment_and_images_included_in_r²SCAN_eV": -0.71, "reference_sites_in_r²SCAN": [{"neighbours": "4 C at 1.92 Å", "Bader_charge_e": 1.34}]}, {"line": "Si 2p", "atom": "Si2", "which": "the Si whose bonds the defect changes most, or one of several such, which is on or near a site of its own, 1.5 Å from the nearest part of the defect", "neighbours_in_r²SCAN": "3 C at 1.93 to 2.08 Å and 2 Si at 2.56 Å", "Bader_charge_in_r²SCAN_e": 1.85, "against": "the line of Si on the same kind of site in the perfect crystal", "shift_eV": {"r²SCAN": -0.8, "HSE06": -0.71, "PBEsol": -0.71}, "shift_from_the_mean_line_of_all_its_sites_eV": {"r²SCAN": -0.79, "HSE06": -0.69, "PBEsol": -0.69}, "agreement_between_methods": "The three methods agree on the sign. They span 0.09 eV, or 12% of their mean size.", "parts_in_r²SCAN_eV": {"initial_state": -0.26, "screening": -0.54}, "alignment_and_images_included_in_r²SCAN_eV": -0.36, "reference_sites_in_r²SCAN": [{"share": 0.5, "neighbours": "4 C at 1.88 to 1.89 Å", "Bader_charge_e": 2.74, "shift_from_the_mean_eV": -0.02}, {"is_this_atom's": true, "share": 0.5, "neighbours": "4 C at 1.89 to 1.90 Å", "Bader_charge_e": 2.73, "shift_from_the_mean_eV": 0.02}]}, {"line": "C 1s", "atom": "C5", "which": "the C whose bonds the defect changes most, or one of several such, which is on or near a site of its own, 2.0 Å from the nearest part of the defect", "neighbours_in_r²SCAN": "3 Si at 1.87 to 1.89 Å and 1 As at 1.99 Å", "Bader_charge_in_r²SCAN_e": -2.3, "against": "the line of C on the same kind of site in the perfect crystal", "shift_eV": {"r²SCAN": -0.02, "HSE06": -0.01, "PBEsol": -0.03}, "shift_from_the_mean_line_of_all_its_sites_eV": {"r²SCAN": 0.01, "HSE06": 0.02, "PBEsol": -0.01}, "agreement_between_methods": "The three methods agree that it's within 0.1 eV of zero. They span 0.02 eV.", "parts_in_r²SCAN_eV": {"initial_state": 0.23, "screening": -0.25}, "alignment_and_images_included_in_r²SCAN_eV": -0.35, "reference_sites_in_r²SCAN": [{"share": 0.5, "neighbours": "4 Si at 1.88 to 1.90 Å", "Bader_charge_e": -2.73, "shift_from_the_mean_eV": -0.03}, {"is_this_atom's": true, "share": 0.5, "neighbours": "4 Si at 1.89 Å", "Bader_charge_e": -2.73, "shift_from_the_mean_eV": 0.03}]}], "structure_in_r²SCAN": {"shape": "One As lies on a 4-fold site of Si, with 3 C at 1.99 to 2.00 Å. A 4-fold site of C is empty, 1.80 Å from the As. Of the host's other atoms, these have drawn together: Si–Si from 3.08 to 2.56 Å and Si–Si from 3.08 to 2.56 Å. The empty site of C is of kind 2 of 2, which has 4 Si at 1.89 Å in the perfect crystal. The site of Si that holds As is of kind 2 of 2, which has 4 C at 1.89 to 1.90 Å in the perfect crystal.", "largest_force_eV_per_Å": 0.02, "triplet_above_the_closed_shell_at_this_structure_and_k_point_eV": 0.99, "nearest_and_most_shifted_atoms": {"columns": "atom, x, y and z (Å from the defect's middle), Bader charge (e), and initial-state shift (eV; As 3d, C 1s and Si 2p) from its own site in the perfect crystal, or for one of the defect's own atoms from its reference", "rows": ["As1 -0.739 0.414 0.305 +0.69 -2.11", "Si2 0.893 -1.826 0.104 +1.85 -0.26", "Si3 0.722 -0.599 -2.134 +1.77 -0.84", "Si4 2.284 0.295 0.414 +1.76 -0.84", "C5 -0.830 2.303 -0.305 -2.30 +0.23", "C6 -2.436 -0.411 -0.319 -2.33 +0.01", "C7 -0.830 0.506 2.302 -2.32 +0.05", "C8 2.245 2.152 -0.281 -2.67 -0.06", "C9 -0.770 -2.984 -0.320 -2.64 -0.40", "C10 0.731 1.278 -2.761 -2.66 -0.07", "C11 0.745 -2.120 2.162 -2.63 -0.43", "Si12 -2.334 -2.181 0.315 +2.73 -0.43", "C13 2.319 -3.048 -0.336 -2.72 -0.57", "Si14 0.751 -0.399 2.866 +2.73 -0.47", "Si15 0.748 3.113 0.338 +2.72 -0.28", "Si16 -0.794 2.225 -2.194 +2.73 -0.27", "C17 2.319 -1.334 -2.867 -2.74 -0.55", "C18 3.890 -0.429 -0.306 -2.75 -0.54", "C19 -0.852 -1.330 -2.878 -2.75 -0.57", "C20 2.314 0.491 2.297 -2.75 -0.54", "Si21 -0.810 -3.070 -2.192 +2.74 -0.48"]}, "references": {"As_Si(+1)": "One As lies on a 4-fold site of Si, with 4 C at 1.92 Å. The site of Si that holds As is of kind 1 of 2, which has 4 C at 1.88 to 1.89 Å in the perfect crystal."}, "primitive_cell_Å": ["3.0779 0.0000 0.0000", "-1.5390 2.6655 0.0000", "0.0000 0.0000 10.0772"], "supercell_matrix": [[0, 4, 0], [2, -1, -1], [-5, -2, 0]], "nearest_image_Å": 12.3}, "run_times": ["r²SCAN relaxation in VASP, with core levels and a triplet's single point, 2 runs (159 to 160 atoms): 263 to 716 s each on 16 vCPUs (AMD EPYC).", "r²SCAN relaxation of the perfect cell in VASP, with core levels and Bader charges (160 atoms): 369 s on 16 vCPUs (AMD EPYC).", "r²SCAN single point in VASP, and its Bader charges in critic2, 3 runs (159 to 160 atoms): 192 to 277 s each on 16 vCPUs (AMD EPYC, Intel Xeon).", "r²SCAN single points without a core hole and with each, in VASP, from a semilocal warm-up, 4 runs (159 to 160 atoms): 379 to 862 s each on 16 vCPUs (AMD EPYC).", "HSE06 single point without a core hole, in VASP, from a semilocal warm-up, 3 runs (159 to 160 atoms): 331 to 750 s each on 16 vCPUs (AMD EPYC, Intel Xeon).", "HSE06 single point with a core hole, in VASP, from a semilocal warm-up, 8 runs (159 to 160 atoms): 397 to 765 s each on 16 vCPUs (AMD EPYC).", "PBEsol single points without a core hole and with each, in VASP, from a semilocal warm-up, 4 runs (159 to 160 atoms): 191 to 654 s each on 16 vCPUs (AMD EPYC, Intel Xeon).", "PBEsol single point without a core hole, in VASP, from a semilocal warm-up (160 atoms): 72 s on 16 vCPUs (AMD EPYC)."]}